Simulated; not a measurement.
{"formula": "La2Ti3O9", "space_group": "P-1", "property": "electronic permittivity and Born charges", "method": {"name": "HSE06 perturbation theory, with the ions held, on the structure from r²SCAN", "program": "dft", "known_error": "In our tests of HSE06 on 19 crystals without moments, the electronic permittivity was typically 2% from the measured one, and at worst 35% too low."}, "notes": ["The indices and the reflectance, at normal incidence, hold well below the gap and above the vibrations, and the polarisability is by Clausius and Mossotti's relation. A single permittivity is a mean over directions, and the single index and the reflectance follow from the mean electronic permittivity. The principal indices are listed lowest first, and the birefringence is their spread.", "Tensors have x along a and y in the plane of a and b, and a Born tensor is that of the atom at its site's listed position, with a row for each direction of the field. An element's sites are numbered in the structure's order.", "The structure's stability wasn't tested in HSE06.", "The remaining notes are on the crystal's structure and ground state.", "In a wide-gap oxide of Ti, V, Nb, Ta, Mo or W, the gap in r²SCAN is typically 0 to 15% below the measured edge of absorption, by our tests."], "caution": "The crystal's structure or ground state is in some doubt; see the notes after the results.", "structure": {"cell": {"a": 5.839, "b": 7.977, "c": 8.858, "alpha": 108.43, "beta": 107.52, "gamma": 90.92}, "sites": [["La", "2i", 0.1206, 0.1924, 0.2147], ["La", "2i", 0.1937, 0.8171, 0.4193], ["Ti", "2i", 0.2378, 0.5218, 0.0058], ["Ti", "2i", 0.343, 0.4946, 0.6566], ["Ti", "2i", 0.424, 0.078, 0.8505], ["O", "2i", 0.005, 0.6703, 0.0555], ["O", "2i", 0.1191, 0.0055, 0.6908], ["O", "2i", 0.1572, 0.5655, 0.7953], ["O", "2i", 0.1448, 0.3072, 0.4988], ["O", "2i", 0.286, 0.9958, 0.0018], ["O", "2i", 0.3457, 0.5408, 0.2395], ["O", "2i", 0.4222, 0.6771, 0.6017], ["O", "2i", 0.4217, 0.9757, 0.3115], ["O", "2i", 0.4449, 0.3241, 0.9324]], "relaxed_in": "r²SCAN", "starting_structure": "a calculated one from the Materials Project"}, "values": {"electronic_permittivity": 4.35, "refractive_index": 2.09, "principal_refractive_indices": [2.012, 2.11, 2.132], "birefringence": 0.12, "reflectance_below_the_gap": 0.124, "electronic_polarisability_Å3_per_formula_unit": 23.3, "electronic_permittivity_tensor": [[4.5, 0.08, -0.02], [0.08, 4.1, -0.12], [-0.02, -0.12, 4.44]], "born_charges_e": [{"site": "La1", "mean": 4.35, "tensor": [[4.51, -0.17, 0.09], [-0.09, 4.19, 0.25], [-0.2, 0.29, 4.36]]}, {"site": "La2", "mean": 4.51, "tensor": [[4.25, 0.09, -0.32], [-0.08, 4.52, -0.5], [-0.07, -0.57, 4.76]]}, {"site": "Ti1", "mean": 5.18, "tensor": [[6.18, 0.17, 0.05], [0.08, 4.01, -0.59], [-0.07, -0.75, 5.35]]}, {"site": "Ti2", "mean": 4.26, "tensor": [[4.59, 0.44, -0.02], [0.72, 3.85, -0.25], [0.16, 0.06, 4.33]]}, {"site": "Ti3", "mean": 4.61, "tensor": [[4.69, 0.05, -0.03], [-0.05, 4.24, 0], [-0.07, -0.06, 4.91]]}, {"site": "O1", "mean": -2.39, "tensor": [[-3.48, -0.2, -0.09], [0.02, -2.04, -0.14], [0, -0.08, -1.65]]}, {"site": "O2", "mean": -2.67, "tensor": [[-3.07, -0.01, -0.96], [0.02, -2.05, 0], [-0.9, 0, -2.88]]}, {"site": "O3", "mean": -2.54, "tensor": [[-2.59, 0.27, 1.17], [0.13, -1.76, 0.77], [1.06, 0.79, -3.26]]}, {"site": "O4", "mean": -2.49, "tensor": [[-2.11, -0.77, -0.24], [-0.75, -1.89, -0.84], [-0.24, -1.01, -3.49]]}, {"site": "O5", "mean": -2.54, "tensor": [[-2.79, 0.06, 0.06], [0.06, -2.05, 0.52], [0.08, 0.6, -2.79]]}, {"site": "O6", "mean": -2.51, "tensor": [[-2.53, 0.67, -0.82], [0.5, -1.62, 0.72], [-0.74, 0.63, -3.38]]}, {"site": "O7", "mean": -2.44, "tensor": [[-1.88, -0.45, -0.11], [-0.4, -3.47, 0.86], [-0.16, 0.92, -1.98]]}, {"site": "O8", "mean": -2.65, "tensor": [[-3.13, -0.37, 1.14], [-0.32, -2.13, 0.23], [1.07, 0.28, -2.7]]}, {"site": "O9", "mean": -2.67, "tensor": [[-2.63, 0.22, 0.09], [0.16, -3.8, -1.03], [0.08, -1.11, -1.58]]}]}, "ground_state": {"method": "r²SCAN", "program": "dft", "energy_above_hull_meV_per_atom": 46, "magnetic_order": "none"}, "notes_on_the_results": {"notes": ["The remaining notes are on the crystal's structure and ground state.", "Another structure of this formula, one from the Materials Project in space group C2, lies 16 meV per atom below the crystal."]}, "run_times": {"this_property": ["HSE06 single point (28 atoms, 8 k-points): 22 s on 16 vCPUs (Intel Xeon).", "HSE06 DFPT permittivity and Born charges with their ground state (28 atoms, 8 k-points, further k-points of its own for the field's response): 3.4 min on 16 vCPUs (Intel Xeon).", "Together these used 59 vCPU-minutes."]}}